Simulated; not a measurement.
{"series": "Ions by the loss of NMe2 from MMe2(NMe2), in the gas", "what_changes": "the central atom, M", "about": "These values are gathered from the members' own records, and the series may have further members that aren't given here. A pair of members is compared in the methods that have both. The methods disagree on it if two put it in opposite orders, each by more than any stated margin, and it's otherwise too close to tell if one is within that margin. Signs are counted likewise. A percentage is null where the mean size is within the margin. Agreement between methods doesn't show that they're right.", "quantities": [{"quantity": "the threshold at 0 K of dissociative attachment, with the electron on what is lost, in eV", "methods_and_checks": ["A threshold is the least energy that an electron has to bring for the parts at rest, with no barrier or resonance calculated, and a negative one means that the step gives out energy. Single points in PySCF, in a triple-zeta basis with diffuse functions (quadruple zeta for CCSD(T)), on ωB97X-D3(BJ) structures, with a shared spin–orbit shift and, unless the value is vertical, zero-point energy. A member may never have been made. Each ion has the lowest form that any start reached. Other isomers weren't searched for, and may lie lower. Thresholds of attachment aren't checked against measurements."], "members": [{"member": "e⁻ + BMe2(NMe2) → BMe2 + NMe2⁻", "ωB97M-V": 4.84, "PBE0-D3(BJ)": 4.68, "r²SCAN-D4": 4.47, "B2GP-PLYP-D3(BJ)": 4.76, "CCSD(T)": 4.82}, {"member": "e⁻ + AlMe2(NMe2) → AlMe2 + NMe2⁻", "ωB97M-V": 3.68, "PBE0-D3(BJ)": 3.45, "r²SCAN-D4": 3.38, "B2GP-PLYP-D3(BJ)": 3.61, "CCSD(T)": 3.64}, {"member": "e⁻ + GaMe2(NMe2) → GaMe2 + NMe2⁻", "ωB97M-V": 2.93, "PBE0-D3(BJ)": 2.87, "r²SCAN-D4": 2.78, "B2GP-PLYP-D3(BJ)": 3.02, "CCSD(T)": 3.06}, {"member": "e⁻ + InMe2(NMe2) → InMe2 + NMe2⁻", "ωB97M-V": 2.22, "PBE0-D3(BJ)": 2.14, "r²SCAN-D4": 2.03, "B2GP-PLYP-D3(BJ)": 2.26, "CCSD(T)": 2.29}, {"member": "e⁻ + SiMe2(NMe2) → SiMe2 + NMe2⁻", "ωB97M-V": 2.3, "PBE0-D3(BJ)": 2.57, "r²SCAN-D4": 2.58, "B2GP-PLYP-D3(BJ)": 2.5, "CCSD(T)": 2.4}, {"member": "e⁻ + GeMe2(NMe2) → GeMe2 + NMe2⁻", "note": "GeMe2 keeps 1 imaginary mode, of up to 65i cm⁻¹, which pushing the atoms that way didn't remove.", "ωB97M-V": 1.47, "PBE0-D3(BJ)": 1.63, "r²SCAN-D4": 1.63, "B2GP-PLYP-D3(BJ)": 1.63, "CCSD(T)": 1.57}, {"member": "e⁻ + SnMe2(NMe2) → SnMe2 + NMe2⁻", "ωB97M-V": 1.07, "PBE0-D3(BJ)": 1.16, "r²SCAN-D4": 1.18, "B2GP-PLYP-D3(BJ)": 1.12, "CCSD(T)": 1.11}], "agreement": {"margin": 0.05, "all methods": {"on_each_member's_sign": {"agree": 7, "disagree": 0}, "on_each_pair's_order": {"agree": 21, "disagree": 0}}, "PBE0-D3(BJ) against ωB97M-V": {"on_each_member's_sign": {"agree": 7, "disagree": 0}, "on_each_pair's_order": {"agree": 21, "disagree": 0}, "mean_difference": -0.00143, "mean_absolute_difference_as_percent_of_the_mean_size": 5.7, "mean_absolute_difference_in_changes_between_members_as_percent_of_their_mean_size": 14.1}, "r²SCAN-D4 against ωB97M-V": {"on_each_member's_sign": {"agree": 7, "disagree": 0}, "on_each_pair's_order": {"agree": 21, "disagree": 0}, "mean_difference": -0.0657, "mean_absolute_difference_as_percent_of_the_mean_size": 8.4, "mean_absolute_difference_in_changes_between_members_as_percent_of_their_mean_size": 19.3}, "B2GP-PLYP-D3(BJ) against ωB97M-V": {"on_each_member's_sign": {"agree": 7, "disagree": 0}, "on_each_pair's_order": {"agree": 21, "disagree": 0}, "mean_difference": 0.0557, "mean_absolute_difference_as_percent_of_the_mean_size": 3.7, "mean_absolute_difference_in_changes_between_members_as_percent_of_their_mean_size": 8.2}, "CCSD(T) against ωB97M-V": {"on_each_member's_sign": {"agree": 7, "disagree": 0}, "on_each_pair's_order": {"agree": 21, "disagree": 0}, "mean_difference": 0.0543, "mean_absolute_difference_as_percent_of_the_mean_size": 2.7, "mean_absolute_difference_in_changes_between_members_as_percent_of_their_mean_size": 4.9}}}, {"quantity": "the threshold at 0 K of dissociative ionisation, in eV", "methods_and_checks": ["A threshold is the least energy that an electron has to bring for the parts at rest, with no barrier or resonance calculated, and a negative one means that the step gives out energy. Single points in PySCF, in a triple-zeta basis with diffuse functions (quadruple zeta for CCSD(T)), on ωB97X-D3(BJ) structures, with a shared spin–orbit shift and, unless the value is vertical, zero-point energy. A member may never have been made. Each ion has the lowest form that any start reached. Other isomers weren't searched for, and may lie lower. The check that follows covers only the members that are marked as within it. On 16 measured thresholds of dissociative ionisation (of halomethanes, three hydrides and three carbonyls), ωB97M-V is off by a mean of 0.25 eV (2.1%), which passes the limit of 3% that was set beforehand, as do its trends."], "members": [{"member": "e⁻ + BMe2(NMe2) → BMe2⁺ + NMe2 + 2 e⁻", "ωB97M-V": 11.18, "PBE0-D3(BJ)": 11.16, "r²SCAN-D4": 10.98, "B2GP-PLYP-D3(BJ)": 11.22, "CCSD(T)": 11.4}, {"member": "e⁻ + AlMe2(NMe2) → AlMe2⁺ + NMe2 + 2 e⁻", "ωB97M-V": 10.14, "PBE0-D3(BJ)": 10.05, "r²SCAN-D4": 10.04, "B2GP-PLYP-D3(BJ)": 10.18, "CCSD(T)": 10.32}, {"member": "e⁻ + GaMe2(NMe2) → GaMe2⁺ + NMe2 + 2 e⁻", "ωB97M-V": 9.28, "PBE0-D3(BJ)": 9.18, "r²SCAN-D4": 9.18, "B2GP-PLYP-D3(BJ)": 9.35, "CCSD(T)": 9.53}, {"member": "e⁻ + InMe2(NMe2) → InMe2⁺ + NMe2 + 2 e⁻", "ωB97M-V": 8.51, "PBE0-D3(BJ)": 8.35, "r²SCAN-D4": 8.32, "B2GP-PLYP-D3(BJ)": 8.51, "CCSD(T)": 8.65}, {"member": "e⁻ + SiMe2(NMe2) → SiMe2⁺ + NMe2 + 2 e⁻", "ωB97M-V": 10.51, "PBE0-D3(BJ)": 10.53, "r²SCAN-D4": 10.46, "B2GP-PLYP-D3(BJ)": 10.6, "CCSD(T)": 10.76}, {"member": "e⁻ + GeMe2(NMe2) → GeMe2⁺ + NMe2 + 2 e⁻", "ωB97M-V": 9.78, "PBE0-D3(BJ)": 9.76, "r²SCAN-D4": 9.76, "B2GP-PLYP-D3(BJ)": 9.9, "CCSD(T)": 10.04}, {"member": "e⁻ + SnMe2(NMe2) → SnMe2⁺ + NMe2 + 2 e⁻", "ωB97M-V": 9.2, "PBE0-D3(BJ)": 9.13, "r²SCAN-D4": 9.13, "B2GP-PLYP-D3(BJ)": 9.25, "CCSD(T)": 9.39}], "agreement": {"margin": 0.05, "all methods": {"on_each_member's_sign": {"agree": 7, "disagree": 0}, "on_each_pair's_order": {"agree": 20, "disagree": 0, "too_close_to_tell": 1}}, "PBE0-D3(BJ) against ωB97M-V": {"on_each_member's_sign": {"agree": 7, "disagree": 0}, "on_each_pair's_order": {"agree": 20, "disagree": 0, "too_close_to_tell": 1}, "mean_difference": -0.0629, "mean_absolute_difference_as_percent_of_the_mean_size": 0.7, "mean_absolute_difference_in_changes_between_members_as_percent_of_their_mean_size": 6.7}, "r²SCAN-D4 against ωB97M-V": {"on_each_member's_sign": {"agree": 7, "disagree": 0}, "on_each_pair's_order": {"agree": 20, "disagree": 0, "too_close_to_tell": 1}, "mean_difference": -0.104, "mean_absolute_difference_as_percent_of_the_mean_size": 1.1, "mean_absolute_difference_in_changes_between_members_as_percent_of_their_mean_size": 7.4}, "B2GP-PLYP-D3(BJ) against ωB97M-V": {"on_each_member's_sign": {"agree": 7, "disagree": 0}, "on_each_pair's_order": {"agree": 21, "disagree": 0}, "mean_difference": 0.0586, "mean_absolute_difference_as_percent_of_the_mean_size": 0.6, "mean_absolute_difference_in_changes_between_members_as_percent_of_their_mean_size": 4.3}, "CCSD(T) against ωB97M-V": {"on_each_member's_sign": {"agree": 7, "disagree": 0}, "on_each_pair's_order": {"agree": 21, "disagree": 0}, "mean_difference": 0.213, "mean_absolute_difference_as_percent_of_the_mean_size": 2.2, "mean_absolute_difference_in_changes_between_members_as_percent_of_their_mean_size": 4.9}}}, {"quantity": "the threshold at 0 K of dissociative attachment, with the electron on what remains, in eV", "methods_and_checks": ["A threshold is the least energy that an electron has to bring for the parts at rest, with no barrier or resonance calculated, and a negative one means that the step gives out energy. Single points in PySCF, in a triple-zeta basis with diffuse functions (quadruple zeta for CCSD(T)), on ωB97X-D3(BJ) structures, with a shared spin–orbit shift and, unless the value is vertical, zero-point energy. A member may never have been made. Each ion has the lowest form that any start reached. Other isomers weren't searched for, and may lie lower. Thresholds of attachment aren't checked against measurements."], "members": [{"member": "e⁻ + BMe2(NMe2) → BMe2⁻ + NMe2", "ωB97M-V": 5.25, "PBE0-D3(BJ)": 5.2, "r²SCAN-D4": 5.03, "B2GP-PLYP-D3(BJ)": 5.27, "CCSD(T)": 5.17}, {"member": "e⁻ + AlMe2(NMe2) → AlMe2⁻ + NMe2", "ωB97M-V": 3.22, "PBE0-D3(BJ)": 3.08, "r²SCAN-D4": 3.06, "B2GP-PLYP-D3(BJ)": 3.27, "CCSD(T)": 3.17}, {"member": "e⁻ + GaMe2(NMe2) → GaMe2⁻ + NMe2", "ωB97M-V": 2.42, "PBE0-D3(BJ)": 2.38, "r²SCAN-D4": 2.3, "B2GP-PLYP-D3(BJ)": 2.55, "CCSD(T)": 2.52}, {"member": "e⁻ + InMe2(NMe2) → InMe2⁻ + NMe2", "ωB97M-V": 1.46, "PBE0-D3(BJ)": 1.38, "r²SCAN-D4": 1.26, "B2GP-PLYP-D3(BJ)": 1.49, "CCSD(T)": 1.48}, {"member": "e⁻ + SiMe2(NMe2) → SiMe2⁻ + NMe2", "ωB97M-V": 2.45, "PBE0-D3(BJ)": 2.42, "r²SCAN-D4": 2.32, "B2GP-PLYP-D3(BJ)": 2.55, "CCSD(T)": 2.47}, {"member": "e⁻ + GeMe2(NMe2) → GeMe2⁻ + NMe2", "ωB97M-V": 1.48, "PBE0-D3(BJ)": 1.46, "r²SCAN-D4": 1.34, "B2GP-PLYP-D3(BJ)": 1.59, "CCSD(T)": 1.55}, {"member": "e⁻ + SnMe2(NMe2) → SnMe2⁻ + NMe2", "ωB97M-V": 0.83, "PBE0-D3(BJ)": 0.78, "r²SCAN-D4": 0.69, "B2GP-PLYP-D3(BJ)": 0.88, "CCSD(T)": 0.86}], "agreement": {"margin": 0.05, "all methods": {"on_each_member's_sign": {"agree": 7, "disagree": 0}, "on_each_pair's_order": {"agree": 19, "disagree": 0, "too_close_to_tell": 2}}, "PBE0-D3(BJ) against ωB97M-V": {"on_each_member's_sign": {"agree": 7, "disagree": 0}, "on_each_pair's_order": {"agree": 19, "disagree": 0, "too_close_to_tell": 2}, "mean_difference": -0.0586, "mean_absolute_difference_as_percent_of_the_mean_size": 2.4, "mean_absolute_difference_in_changes_between_members_as_percent_of_their_mean_size": 2.6}, "r²SCAN-D4 against ωB97M-V": {"on_each_member's_sign": {"agree": 7, "disagree": 0}, "on_each_pair's_order": {"agree": 19, "disagree": 0, "too_close_to_tell": 2}, "mean_difference": -0.159, "mean_absolute_difference_as_percent_of_the_mean_size": 6.5, "mean_absolute_difference_in_changes_between_members_as_percent_of_their_mean_size": 2.6}, "B2GP-PLYP-D3(BJ) against ωB97M-V": {"on_each_member's_sign": {"agree": 7, "disagree": 0}, "on_each_pair's_order": {"agree": 19, "disagree": 0, "too_close_to_tell": 2}, "mean_difference": 0.07, "mean_absolute_difference_as_percent_of_the_mean_size": 2.9, "mean_absolute_difference_in_changes_between_members_as_percent_of_their_mean_size": 3.0}, "CCSD(T) against ωB97M-V": {"on_each_member's_sign": {"agree": 7, "disagree": 0}, "on_each_pair's_order": {"agree": 19, "disagree": 0, "too_close_to_tell": 2}, "mean_difference": 0.0157, "mean_absolute_difference_as_percent_of_the_mean_size": 2.2, "mean_absolute_difference_in_changes_between_members_as_percent_of_their_mean_size": 4.5}}}]}